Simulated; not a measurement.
{"defect": "interstitial H", "place": "0.1 Å into the amorphous SiO₂ from interface 1, Si(111) under SiO₂", "stack": "SiO₂ on Si(111)", "series": ["interstitial H in a stack of SiO₂ on Si(111), by its depth at interface 1, Si(111) under SiO₂"], "model": "The clean cell has 273 atoms and is 11.5 × 13.3 Å in the plane. It repeats 18 Å of Si and 12 Å of amorphous SiO₂, with no vacuum. In the plane the Si has r²SCAN's lattice constant (a = 5.444 Å). The film is one small, fully bonded network of about 2.3 g/cm³, which stands in for the glass. The channel's atoms with one, two and three bonds to O number 10, 1 and 0 at interface 1, and 10, 0 and 0 at interface 2. The cell is one of 48 networks that were annealed by switching bonds under a model of springs, with six H atoms on chosen sorts of site. The learned potential PET-MAD relaxed the lowest, and r²SCAN chose among eight for a low energy, a clean gap, a small field in the channel and a usual density. The cell was aged until 47 anneals and pushes with PET-MAD proposed nothing that r²SCAN put 0.01 eV lower. r²SCAN then relaxed its atoms and its period. A real interface has many local structures, and this is only one.", "method": "Plane-wave PAW DFT in our DFT code, with waves that fade out about a cutoff of 510 eV and end at 561, the one k-point (¼, ¼, ¼) and 0.01 eV of Gaussian smearing. The meta-GGA r²SCAN and the screened hybrid HSE06 each relaxed all the atoms, at a fixed lattice. The learned potential PET-MAD, which knows no charge, relaxed 74 starts near this site and proposed 32 forms. Rough neutral single points, and then the relaxed states' orbitals, suggested which charges could be stable with the Fermi level between about -1.6 and 2.7 eV on HSE06's scale below. No charge past ±4 was tried, nor past ±2 in a cell that differs from the clean one only by an O atom or an added H. r²SCAN relaxed the likeliest forms, and some that were built by rule, with the charge +1, 0 or −1. In each charge that it held, it also relaxed any new form among the lowest two that another learned potential found from those forms and 32 or more distortions. That search had two rounds, whose starts and forms are counted together, repeats included. The second had more and other distortions, and handed up to twice as many forms to r²SCAN. HSE06 relaxed the lowest of them and further starts, with the charge +1, 0 or −1. Each charge's lowest state was then solved again, in every functional, with a free spin and a search for lower electronic states. A charge counts only if it stays at the defect. Its periodic images are removed by this study's own solution of Komsa and Pasquarello's model, with a Gaussian charge and a fitted dipole between layers of calculated permittivity, lined up at the far atoms. As a check, HSE06 relaxed each state again in a cell of twice the area, without that search. A layer's band edges are calculated apart, in the same functional on a k-mesh, and lined up by the potential at its inner atoms. They are the bulk material's, and lack a thin layer's confinement, though a monolayer's are those of the lone sheet. A crystal's have r²SCAN's shift from spin–orbit coupling, which nothing else has, and a glass's lie in the tails of its bands. No energy has vibrations or temperature.", "known_errors": "Against 10 measured levels of dangling bonds at Si and SiC under SiO₂, HSE06 was 0.58 eV off on average (28% of the gap). That failed our check, as it did no better between like cases than predicting no change. On Si its +1/0 levels were on average 0.31 eV too low (28%), and its 0/−1 levels 0.13 eV too high (12%). On SiC those of a C adatom over a second-layer C, which may not be the measured centre, were 2.01 eV too high (62%). Against 46 measured levels of main-group defects in bulk crystals, placed in the middle of such stacks' channels, HSE06 gave a value for 43, and was 0.13 eV off on average (7% of the gap). That missed our marks, but beat predicting no change between like cases. Against 24 measured levels of transition metals placed likewise, HSE06 was 0.18 eV off on average (13% of the gap). That passed our check. Against 9 measured levels in insulators, which are less surely assigned, HSE06 gave a value for 7, and was 0.54 eV off on average (8% of the insulator's calculated gap), mostly too low. That missed our marks, but beat predicting no change between like cases. Against 36 measured valence offsets at insulators, HSE06 was 0.73 eV off on average (36% of their size), mostly too low. That missed our marks, but beat predicting no change between like cases. HSE06's isotropic hyperfine couplings were a median of 22% from 9 measured ones. That missed our marks, but beat predicting no change between like cases. This stack's HSE06 barrier for holes from Si into amorphous SiO₂, as a mean over its interfaces, is 0.90 eV (20%) under the median of 4 laboratories' measurements. This stack's HSE06 barrier for electrons from the valence edge of Si into amorphous SiO₂, as a mean over its interfaces, is 0.34 eV (8%) under the median of 2 laboratories' measurements. A 4×4 k-mesh moved r²SCAN's formation energies of seven defects by up to 0.03 eV (about 1%) in a stack on Si that is 12 Å wide, and a Si vacancy's by 0.18 eV (about 5%) in one of 11 Å. The search for forms had one round unless the method says two, and it can miss a lower one, above all in a glass. After one round, a harder search put some charge over 0.1 eV lower in r²SCAN in 18 of 70 random defects, by 0.55 eV on average (19% of those formation energies) and up to 1.3. After two, a third round did so in 8 of 50 others, by 0.47 eV on average (23% of those formation energies) and up to 1.0. A state with fewer than two unpaired electrons had our DFT code's light search for lower electronic states, and its standard one lowered none of 180 such states. In 139 defects, VASP's r²SCAN levels on the same structures differed by 0.02 eV on average (0.8% of the first layer's HSE06 gap).", "notes": ["In HSE06's charge −1 the defect's rebonding has left Si124 short of a bond, about 6 Å away and 1.7 Å into the Si from interface 1, Si(111) under SiO₂. A carrier on such an atom counts as staying at the defect, but the place given and the model of the images don't follow it there. ", "The defect may have further levels in its own layer's wider gap, since a charge whose orbital lies in the bands of Si can't be kept on it here."], "conventions": "Edges, levels and orbitals count from each functional's own valence edge of Si, where that layer comes nearest to the defect. A formation energy has the Fermi level there, and exchanges atoms with H₂ molecules. Atoms keep their numbers in the clean stack. The near atoms' places count from the defect's centre, with z across the layers. Each is at its periodic image nearest that, so a bond may cross the cell's edge. An IAO charge is an atom's charge in our DFT code's intrinsic atomic orbitals. A distortion includes any shift of whole layers against each other, which so small a cell can exaggerate.", "band_edges_eV": {"HSE06": {"Si": {"valence": 0.0, "conduction": 1.13}, "amorphous SiO₂": {"valence": -3.5, "conduction": 3.97}}, "HISS": {"Si": {"valence": 0.0, "conduction": 1.41}, "amorphous SiO₂": {"valence": -4.0, "conduction": 4.54}}, "TASK": {"Si": {"valence": 0.0, "conduction": 1.0}, "amorphous SiO₂": {"valence": -3.27, "conduction": 5.23}}, "r²SCAN": {"Si": {"valence": 0.0, "conduction": 0.76}, "amorphous SiO₂": {"valence": -2.93, "conduction": 3.43}}, "G₀W₀ from HSE06, in the bulk crystal, on HSE06's scale, with no like correction to the defect's levels": {"known_error": "G₀W₀'s edges aren't shown to be better than the hybrids'. It has no vertex terms or vibrations, its gap of Si is 1.41 eV, or 26% over the 1.12 measured at room temperature, and a start from r²SCAN made seven crystals' gaps 6 to 15% narrower.", "Si": {"valence": -0.55, "conduction": 0.86}}}, "lowest held charges as the Fermi level rises through the gap of Si": {"HSE06": ["+1", "−1"], "HISS": ["+1", "−1"], "TASK": ["+1", "−1"], "r²SCAN": ["+1", "−1"]}, "charge_transition_levels": [{"charges": "+1/0", "eV": {"HSE06": 0.71, "HISS": 0.88, "TASK": 0.44, "r²SCAN": 0.42}, "against Si": {"in the gap": ["HSE06", "HISS", "TASK", "r²SCAN"]}, "in_HSE06": {"both_charges_can_be_the_lowest": false, "mass_weighted_distortion_angstrom_root_u": 4.8, "note": "The two charges differ in their bonds, so the distortion and any relaxation energy include that rebonding, which may have a barrier.", "from the edges of Si, eV": {"over_valence": 0.71, "under_conduction": 0.42}, "from the edges of amorphous SiO₂, eV": {"over_valence": 4.21, "under_conduction": 3.26}, "at the fixed atoms of charge 0": {"vertical_level_eV": -0.13, "relaxation_energy_eV": 0.84}, "eV in a cell of twice the area": 0.67}}, {"charges": "+1/−1", "eV": {"HSE06": 0.61, "HISS": 0.84, "TASK": 0.38, "r²SCAN": 0.36}, "against Si": {"in the gap": ["HSE06", "HISS", "TASK", "r²SCAN"]}, "in_HSE06": {"both_charges_can_be_the_lowest": true, "mass_weighted_distortion_angstrom_root_u": 10.4, "note": "The two charges differ in their bonds, so the distortion and any relaxation energy include that rebonding, which may have a barrier.", "from the edges of Si, eV": {"over_valence": 0.61, "under_conduction": 0.52}, "from the edges of amorphous SiO₂, eV": {"over_valence": 4.11, "under_conduction": 3.36}, "eV in a cell of twice the area": 0.6}}, {"charges": "0/−1", "eV": {"HSE06": 0.51, "HISS": 0.8, "TASK": 0.32, "r²SCAN": 0.31}, "against Si": {"in the gap": ["HSE06", "HISS", "TASK", "r²SCAN"]}, "in_HSE06": {"both_charges_can_be_the_lowest": false, "mass_weighted_distortion_angstrom_root_u": 8.1, "note": "The two charges differ in their bonds, so the distortion and any relaxation energy include that rebonding, which may have a barrier.", "from the edges of Si, eV": {"over_valence": 0.51, "under_conduction": 0.62}, "from the edges of amorphous SiO₂, eV": {"over_valence": 4.01, "under_conduction": 3.46}, "at the fixed atoms of charge 0": {"vertical_level_eV": 1.24, "relaxation_energy_eV": 0.73}, "eV in a cell of twice the area": 0.52}}], "U = E(q+1) + E(q−1) − 2E(q), in eV, by q": {"0": {"HSE06": -0.2, "HISS": -0.08, "TASK": -0.12, "r²SCAN": -0.11}}, "charge_states": [{"charge": "+1", "formation_energy_eV": {"HSE06": 0.35, "HISS": 0.17, "r²SCAN": 0.55}, "in_HSE06": {"net_spin_moment_mu_B": 0, "atoms": [{"atom": "H274", "bonds_angstrom": {"Si129": 1.631, "Si139": 1.668}, "bond_angles_degrees": [146.0], "iao_charge": -0.13}, {"atom": "Si129", "bonds_angstrom": {"H274": 1.631, "Si135": 2.334, "Si144": 2.344, "Si117": 2.361}, "bond_angles_degrees": [95.3, 99.4, 114.0, 115.1, 115.2, 115.3], "iao_charge": 0.17, "iao_charge_in_the_clean_stack": -0.07}, {"atom": "Si139", "bonds_angstrom": {"O228": 1.629, "H274": 1.668, "Si128": 2.302, "Si131": 2.306}, "bond_angles_degrees": [103.4, 105.6, 106.6, 107.9, 108.3, 123.8], "iao_charge": 0.78, "iao_charge_in_the_clean_stack": 0.58}], "new_bonds_angstrom": {"Si129–H274": 1.63, "Si139–H274": 1.67}, "broken_bonds_angstrom": {"Si129–Si139": 3.15}, "largest_move_of_a_host_atom_angstrom": {"within 5 Å": 0.39, "beyond": 0.18}, "included_correction_for_periodic_images_eV": 0.07, "near_atoms_angstrom": {"H274": [0.22, 0.04, -0.99], "Si139": [-1.24, -0.77, -1.04], "O228": [-1.68, -1.03, 0.5], "Si129": [1.42, 0.74, -1.85], "O199": [1.84, -1.1, 1.78], "O232": [1.16, 2.56, 0.71], "Si144": [1.15, 2.87, -0.91], "Si186": [-1.9, -2.34, 1.48], "O208": [-0.47, -2.49, 2.2], "O246": [-0.4, 1.85, 2.79], "Si135": [3.23, -0.49, -1.04], "Si178": [1.13, -2.56, 1.98], "Si128": [-2.73, 0.71, -1.99], "Si131": [-0.68, -2.8, -1.98], "Si146": [3.32, -0.56, 1.31], "Si155": [0.52, 3.0, 2.13], "O217": [1.36, -3.48, 0.66], "Si117": [1.15, 0.62, -4.2]}}, "change of HSE06's formation energy in a cell of twice the area, eV": -0.01, "higher_forms_without_the_electronic_search": {"r²SCAN": [{"eV_higher": 0.26, "net_spin_moment_mu_B": 0, "new_bonds_angstrom": {"O228–H274": 1.03}}, {"eV_higher": 0.35, "net_spin_moment_mu_B": 0, "new_bonds_angstrom": {"O228–H274": 0.98}}, {"eV_higher": 0.68, "net_spin_moment_mu_B": 0, "new_bonds_angstrom": {"O246–H274": 0.98}}, {"eV_higher": 0.74, "net_spin_moment_mu_B": 0, "new_bonds_angstrom": {"Si139–H274": 1.48}, "broken_bonds_angstrom": {"Si131–Si139": 3.39}}]}}, {"charge": "0", "formation_energy_eV": {"HSE06": 1.06, "HISS": 1.04, "r²SCAN": 0.97}, "in_HSE06": {"net_spin_moment_mu_B": 1, "atoms": [{"atom": "H274", "bonds_angstrom": {"Si139": 1.49}, "iao_charge": -0.1}, {"atom": "Si129", "bonds_angstrom": {"Si117": 2.317, "Si135": 2.336, "Si144": 2.341}, "bond_angles_degrees": [110.8, 113.3, 115.0], "iao_charge": -0.05, "iao_charge_in_the_clean_stack": -0.07}, {"atom": "Si139", "bonds_angstrom": {"H274": 1.49, "O228": 1.666, "Si128": 2.336, "Si131": 2.352}, "bond_angles_degrees": [100.9, 102.1, 102.6, 111.4, 117.7, 118.4], "iao_charge": 0.61, "iao_charge_in_the_clean_stack": 0.58}], "new_bonds_angstrom": {"Si139–H274": 1.49}, "broken_bonds_angstrom": {"Si129–Si139": 3.05}, "largest_move_of_a_host_atom_angstrom": {"within 5 Å": 0.7, "beyond": 0.31}, "hirshfeld_spins": {"Si129": 0.44, "Si139": 0.1}, "hyperfine_couplings_MHz": [{"atom": "Si129", "isotope": "Si-29", "isotropic": -232.8, "principal_values": [-357.0, -171.5, -169.8]}, {"atom": "Si139", "isotope": "Si-29", "isotropic": -99.3, "principal_values": [-103.3, -98.9, -95.7]}, {"atom": "H274", "isotope": "H-1", "isotropic": 63.1, "principal_values": [56.7, 60.6, 72.0]}, {"atom": "Si104", "isotope": "Si-29", "isotropic": -36.2, "principal_values": [-47.7, -31.0, -29.7]}], "included_correction_for_periodic_images_eV": 0.0, "near_atoms_angstrom": {"H274": [0.0, 0.0, 0.0], "Si139": [-1.12, -0.66, -0.72], "Si129": [1.32, 0.69, -1.95], "O228": [-2.09, -1.19, 0.53], "O199": [1.83, -1.11, 1.79], "O232": [1.15, 2.55, 0.68], "Si144": [1.13, 2.81, -0.97], "O208": [-0.52, -2.48, 2.11], "Si128": [-2.62, 0.68, -1.91], "Si131": [-0.66, -2.66, -1.87], "O246": [-0.43, 1.83, 2.75], "Si135": [3.17, -0.45, -1.09], "Si178": [1.08, -2.56, 1.96], "Si186": [-2.02, -2.48, 1.49], "Si146": [3.29, -0.55, 1.26], "Si155": [0.49, 2.98, 2.09], "O217": [1.38, -3.5, 0.66], "Si117": [1.23, 0.68, -4.27]}}, "change of HSE06's formation energy in a cell of twice the area, eV": -0.05, "higher_forms_without_the_electronic_search": {"r²SCAN": [{"eV_higher": 0.3, "net_spin_moment_mu_B": 1, "new_bonds_angstrom": {"Si139–H274": 1.49}, "broken_bonds_angstrom": {"Si131–Si139": 2.97}}, {"eV_higher": 0.43, "net_spin_moment_mu_B": 1, "new_bonds_angstrom": {"O228–H274": 0.98}, "broken_bonds_angstrom": {"Si139–O228": 2.66}}, {"eV_higher": 0.5, "net_spin_moment_mu_B": 1, "new_bonds_angstrom": {"O228–H274": 0.96}, "broken_bonds_angstrom": {"Si139–O228": 2.7}}]}}, {"charge": "−1", "formation_energy_eV": {"HSE06": 1.56, "HISS": 1.84, "r²SCAN": 1.28}, "in_HSE06": {"net_spin_moment_mu_B": 0, "atoms": [{"atom": "H274", "bonds_angstrom": {"Si139": 1.481}, "iao_charge": -0.07}, {"atom": "Si124", "bonds_angstrom": {"Si141": 2.348, "Si112": 2.351, "Si135": 2.361}, "bond_angles_degrees": [99.0, 100.1, 101.8], "iao_charge": -0.27, "iao_charge_in_the_clean_stack": -0.11}, {"atom": "Si143", "bonds_angstrom": {"O235": 1.671, "O228": 1.707, "Si128": 2.335, "Si123": 2.407}, "bond_angles_degrees": [92.0, 93.8, 96.4, 110.7, 111.6, 136.3], "iao_charge": 0.93, "iao_charge_in_the_clean_stack": 0.58}, {"atom": "Si139", "bonds_angstrom": {"H274": 1.481, "Si129": 2.31, "Si128": 2.339, "Si131": 2.367}, "bond_angles_degrees": [101.7, 107.4, 108.0, 112.0, 112.8, 115.0], "iao_charge": 0.11, "iao_charge_in_the_clean_stack": 0.58}, {"atom": "O228", "bonds_angstrom": {"Si186": 1.598, "Si143": 1.707}, "bond_angles_degrees": [149.8], "iao_charge": -0.95, "iao_charge_in_the_clean_stack": -0.9}], "new_bonds_angstrom": {"Si139–H274": 1.48, "Si143–O228": 1.71}, "broken_bonds_angstrom": {"Si124–Si143": 2.83, "Si139–O228": 2.85}, "largest_move_of_a_host_atom_angstrom": {"within 5 Å": 1.33, "beyond": 0.41}, "included_correction_for_periodic_images_eV": 0.05, "near_atoms_angstrom": {"H274": [-0.43, -0.27, 0.27], "Si139": [-0.54, -0.4, -1.2], "Si129": [1.39, 0.64, -1.91], "O199": [1.81, -1.08, 1.73], "O232": [1.17, 2.58, 0.69], "O208": [-0.66, -2.25, 1.86], "O228": [-2.69, -1.38, 0.4], "Si144": [1.19, 2.79, -0.97], "Si128": [-2.53, 0.64, -1.87], "Si178": [0.95, -2.47, 1.86], "Si131": [-0.67, -2.66, -1.88], "O246": [-0.43, 1.85, 2.76], "Si135": [3.34, -0.42, -1.12], "Si146": [3.31, -0.55, 1.23], "Si186": [-2.2, -2.52, 1.41], "Si155": [0.48, 3.0, 2.09], "O217": [1.3, -3.49, 0.64], "Si143": [-3.93, -0.65, -0.52], "O235": [-4.47, 0.23, 0.79], "Si123": [-4.54, -2.72, -1.6], "Si124": [5.39, 0.52, -1.82], "Si141": [5.0, 2.75, -1.22], "Si112": [5.09, 0.65, -4.14]}}, "change of HSE06's formation energy in a cell of twice the area, eV": -0.04, "higher_forms_without_the_electronic_search": {"HSE06": [{"eV_higher": 0.2, "net_spin_moment_mu_B": 0, "new_bonds_angstrom": {"Si139–H274": 1.49}}], "r²SCAN": [{"eV_higher": 0.17, "net_spin_moment_mu_B": 0, "new_bonds_angstrom": {"Si139–H274": 1.49}}, {"eV_higher": 0.78, "net_spin_moment_mu_B": 0, "new_bonds_angstrom": {"Si146–H274": 1.5}}, {"eV_higher": 0.96, "net_spin_moment_mu_B": 0, "new_bonds_angstrom": {"O228–H274": 1.0}, "broken_bonds_angstrom": {"Si139–O228": 2.96}}, {"eV_higher": 1.16, "net_spin_moment_mu_B": 0, "new_bonds_angstrom": {"O228–H274": 0.97}, "broken_bonds_angstrom": {"Si139–O228": 2.78}}, {"eV_higher": 1.21, "net_spin_moment_mu_B": 0, "new_bonds_angstrom": {"Si155–H274": 1.52}}, {"eV_higher": 1.26, "net_spin_moment_mu_B": 0, "new_bonds_angstrom": {"Si156–H274": 1.45}}, {"eV_higher": 1.51, "net_spin_moment_mu_B": 0, "new_bonds_angstrom": {"Si186–H274": 1.46}}, {"eV_higher": 1.58, "net_spin_moment_mu_B": 0, "new_bonds_angstrom": {"Si184–H274": 1.5}}]}}], "agreement_of_the_functionals": {"formation_energies_of_one_sign": "3 of 3"}, "run_times": ["r²SCAN relaxation in our DFT code, 37 runs (273 to 274 atoms): 68 to 1,165 s each on 16 vCPUs (AMD EPYC, AMD EPYC 9755, Intel Xeon, Intel Xeon 6975P-C).", "search of the defect's forms with the learned potential PET-MAD, 2 runs (274 atoms): 573 to 769 s each on 16 vCPUs (AMD EPYC).", "r²SCAN single point with a search for lower states in our DFT code, 5 runs (273 to 274 atoms): 146 to 335 s each on 16 vCPUs (AMD EPYC, AMD EPYC 9755, Intel Xeon, Intel Xeon 6975P-C).", "r²SCAN rough single points on the proposed forms in our DFT code, 8 runs (274 atoms): 96 to 909 s each on 16 vCPUs (AMD EPYC, Intel Xeon).", "relaxations with a learned potential, and not DFT, 6 runs (274 atoms): 6 to 14 s each on one shared H100.", "HSE06 relaxation in our DFT code, 5 runs (273 to 274 atoms): 340 to 1,878 s each on 16 vCPUs (AMD EPYC, Intel Xeon).", "HSE06 single point with a search for lower states in our DFT code (273 atoms): 35 s on one H200.", "HSE06 single point with a search for lower states in our DFT code, 5 runs (274 atoms): 608 to 2,120 s each on 32 vCPUs (AMD EPYC, Intel Xeon).", "HISS single point with a search for lower states in our DFT code, 3 runs (274 atoms): 650 to 719 s each on 32 vCPUs (AMD EPYC).", "HISS single point with a search for lower states in our DFT code (273 atoms): 85 s on one H200.", "TASK single point with a search for lower states in our DFT code, 4 runs (273 to 274 atoms): 125 to 362 s each on 16 vCPUs (AMD EPYC, Intel Xeon).", "HSE06 relaxation in our DFT code (546 atoms): 43 s on one H200.", "HSE06 relaxation in our DFT code, 3 runs (547 atoms): 41 to 100 s each on one H100."]}